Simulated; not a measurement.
{"formula": "CaLa2PtO6", "space_group": "P2_1/c", "property": "orbital make-up of the electronic states", "method": {"name": "r²SCAN, with Löwdin's projections of the states", "program": "our DFT code", "known_error": "In our tests on 61 crystals, our DFT code and VASP agreed within 0.05 eV on a centre and 1 point on a share nine times in ten, but another choice of orbitals often changes a share by 10 to 60% of itself, and typically moves a centre by 0.1 eV, or by 0.3 for an early metal's d and 0.7 for a metal's p."}, "notes": ["Our DFT code projects the states on free atoms' orbitals, made orthogonal by Löwdin's method, and our own script averages over energy, so counts and shares are approximate.", "A shell's centre is the mean energy of the middle 80% of its filled states, over all its element's atoms, and its marks are the means around their 10% and 90% points. Its count includes its share of the bonds, so a formally empty shell has one too.", "What a shell has below the lowest energy that is counted, as in the 2s bands of N, O and F, is left out, so its count can be short.", "Energies are from the valence-band top, and states are counted down to −12 eV. A shell may have gaps between its marks, so its centre is a mean and needn't be a level. Weight in a distant band can pull a mark far out, and the centre too.", "The shares of the highest filled and the lowest empty state are means over any states that are degenerate with them. Those within 0.3 eV can differ, since a flatter band nearby can outweigh that state.", "The rest of the states lies in shells that aren't named, such as most elements' outer s, or in no orbital, as between the atoms. Most metals' empty p shells aren't projected on, so their neighbours' counts and shares take in part of that weight.", "The empty d shell of Ca is projected on for the shares, and not for the counts.", "The d shells of Ca and La are wide enough to take in part of the neighbours' states, so their weight in the filled states can be too high.", "The f shell of La is empty in the free atom, so its count is mixed in from other states, and its weight in the filled states depends much on the projection.", "r²SCAN puts the empty f levels of La too low, so their share of the lowest empty states can be too high.", "These states are calculated without spin–orbit coupling, which would split Pt 5d.", "The remaining notes are on the crystal's structure and ground state.", "In our tests on compounds of Rh, Ir, Pd, Pt or Au with oxygen or a halogen, the gap in r²SCAN was typically 30 to 50% narrower than HSE06's, which may itself be too wide."], "values": {"filled_shells": {"La 5d": {"electrons_per_atom": 1.2, "centre_eV": -3.14, "lower_mark_eV": -5.3, "upper_mark_eV": -1.1}, "La 4f": {"electrons_per_atom": 0.2, "centre_eV": -2.18, "lower_mark_eV": -4.4, "upper_mark_eV": -0.5}, "Pt 5d": {"electrons_per_atom": 7.6, "centre_eV": -3.52, "lower_mark_eV": -5.6, "upper_mark_eV": -0.3}, "O 2p": {"electrons_per_atom": 4.9, "centre_eV": -2.77, "lower_mark_eV": -5.3, "upper_mark_eV": -0.9}}, "shares_within_0.3_eV_of_the_valence_band_top_percent": {"O 2p": 51, "Pt 5d": 41, "La 5d": 3, "La 4f": 1, "Ca 3d": 1, "the rest": 2}, "shares_within_0.3_eV_of_the_conduction_band_bottom_percent": {"Pt 5d": 42, "O 2p": 32, "La 5d": 7, "Ca 3d": 5, "La 4f": 5, "the rest": 9}, "shares_of_the_highest_filled_state_percent": {"O 2p": 54, "Pt 5d": 40, "La 5d": 2, "La 4f": 2, "the rest": 2}, "shares_of_the_lowest_empty_state_percent": {"Pt 5d": 43, "O 2p": 29, "La 5d": 9, "Ca 3d": 5, "La 4f": 4, "the rest": 11}}, "structure": {"cell": {"a": 5.689, "b": 5.939, "c": 9.909, "beta": 124.52}, "sites": [["Ca", "2a", 0, 0, 0], ["La", "4e", 0.266, 0.0572, 0.7491], ["Pt", "2d", 0.5, 0, 0.5], ["O", "4e", 0.1575, 0.0417, 0.2663], ["O", "4e", 0.2646, 0.6872, 0.0532], ["O", "4e", 0.3801, 0.2154, 0.0605]], "relaxed_in": "r²SCAN", "starting_structure": "a calculated one from the Alexandria database"}, "ground_state": {"method": "r²SCAN", "program": "our DFT code", "energy_above_hull_meV_per_atom": 0, "magnetic_order": "none"}, "run_times": {"this_property": ["Our DFT code, r²SCAN single point with density of states, 2 runs (20 atoms, 75 k-points, 700-point k-mesh for the density of states): 35 to 44 s each on 16 vCPUs (AMD EPYC).", "Of these, the runs added for the analysis of the shells (methods run: r²SCAN) used 12 vCPU-minutes.", "Of these, the runs added for the analysis of the band edges (methods run: r²SCAN) used 9.3 vCPU-minutes.", "A calculation may also rest on runs that weren't added for it."]}}